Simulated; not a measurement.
{"title": "Selective deposition: binding and first reactions of SiH₂(NEt₂)₂ [bis(diethylamino)silane] on bare Ru(0001)", "notation": "A star marks what is bound to the surface. NEt₂ is diethylamido.", "series": [{"series": "Selective deposition: SiH₂(NEt₂)₂ [bis(diethylamino)silane] on each surface", "what_changes": "the surface"}, {"series": "Selective deposition: each precursor on bare Ru(0001)", "what_changes": "the precursor"}], "method": {"slab": "The slab was cut from the bulk crystal, with 4 atomic layers. The lowest 2 are held at the bulk's places. Its pattern was then repeated in a wider cell. For this record DFT relaxed all but the 50 held atoms of the slab's 100 (Ru₁₀₀), in a periodic cell of 13.49 by 13.49 Å at 120° (1.57 nm²) that is 30 Å high.", "dft": "Plane-wave PAW DFT, with a cutoff of 510 eV (around which the plane waves fade out), a 3×3 mesh of k-points shifted from Γ by 0.5 and 0.5 of a step, Gaussian smearing of 0.2 eV and a dipole correction. Each gas is one molecule in a box, at the same cutoff. Structures were converged on r²SCAN+rVV10's own forces, to 0.03 eV/Å unless a doubt says otherwise, by our optimiser, in which a learned potential only chooses the next point. Each energy is then a single point with a search for lower electronic states, magnetic ones included. The values in optB88-vdW, rev-vdW-DF2 and RPBE are such single points on r²SCAN+rVV10's structures, and not those methods' own minima or saddles. RPBE has no dispersion term, so can put a state that dispersion binds, as it does a large adsorbed molecule, far too high.", "search_for_poses": "Poses of the whole molecule were proposed by the learned potential PET-MAD-S 1.6.0 and another learned potential, from 240 starts and by brief heating. DFT relaxed 6 of the lowest. The bound state is the lowest that stayed whole, of those and of the reactions' own starts, and a lower one may exist.", "search_for_reactions": "The sorts of reaction were chosen by rule, from the molecule's groups and the face's sites. Each was searched with the potential PET-MAD (PET-MAD-S 1.6, learned from r²SCAN without spin), with D3(BJ) added, from many docked starts at a few sites of each kind and from the lowest poses, by climbing from half-made bonds and by driving them. DFT followed the likeliest paths of the likeliest sorts, going by their tops and by how firmly their products are held. A product is its own path's, and a lower one may lie at another site. A saddle has a negative curvature in DFT, and was followed down on both sides. No barrier was searched for between the gas, the bound state and a path's own start. A lower path, or another reaction altogether, may exist.", "warnings": "The optimiser's points go through the program's interface for dynamics, which can warn of a trajectory's energy whenever the search jumps to an unrelated structure. A real change of electronic state at a given structure shows against its single point, and is then listed as a doubt.", "states": "All of these are r²SCAN+rVV10's, unless a key names another method. An atom's number is its place in the cell, and a bonded neighbour is any atom within about 1.3 times the sum of the covalent radii, which at a saddle can be a mere contact. Energies count from the surface before the step, with any arriving gas far away. An imaginary wavenumber is from DFT's curvature along a direction that the optimiser's model gave, so its size is a lower limit. Where a molecule has no bound empty level, its LUMO is a state of its box. A d band's centre is taken from 10 eV below the Fermi level to 5 eV above. The dipole is the whole cell's, and is positive where its positive end is on top. Positions are those of the molecule and the atoms that hold it, with the vacuum along +z."}, "known_errors": ["This method's transition states missed our check against measurements: r²SCAN+rVV10 put 18 of 19, mostly of small molecules on silicon and metals, lower against the gas than experiments do, and was off by 0.38 eV on average (76% of their mean size, or 3.7 decades in a rate at 250 °C), and rev-vdW-DF2 by 0.30 eV (59%). A second check judged r²SCAN+rVV10's mean errors by pass marks that we fixed beforehand. Its measurements are mostly of small molecules, and its desorptions mostly of weakly bound ones, near 200 K. The 55 free-energy barriers to desorption from metals were 22% off, mostly too high, which passes, but is no better than guessing one value for all (rev-vdW-DF2 was 30% off, mostly too low, and misses). Without Au and Ag r²SCAN+rVV10's error is 32%, which would miss. The 31 on bare oxides and graphite were 18% off, which passes (rev-vdW-DF2 was 29% off, and misses). The 20 prefactors of desorption were 1.5 decades off, mostly too high, which only just passes, but is no better than guessing one value for all. The 16 free-energy barriers to a first reaction on metals were 26% off, mostly too low, which misses (rev-vdW-DF2 was 26% off, mostly too low, and misses). The 14 free-energy barriers to a layer's decomposition on metals were 51% off, mostly too high, which misses, and is no better than guessing one value for all (rev-vdW-DF2 was 50% off, and misses). The worst was four times too high, in a perfect layer that left its fragments no free site, and 3 more layers gave no value. The 10 chances that a precursor reacts at a collision were 4.2 decades off, too high in 8, which misses, and is no better than guessing one value for all (rev-vdW-DF2 was 4.0 decades off, too high in 8, and misses). About half of those references are our estimates from the dose that saturates a face, whereas the calculation is for its best site. The 12 chances that H₂ or CH₄ reacts at a collision with a metal were 1.6 decades off, too high in 12, which passes (rev-vdW-DF2 was 1.0 decades off, too high in 10, and passes). The 43 full layers' densities were 27% off, which misses. On metals the outcome was right for 42 of 43 molecules that react on heating, and 18 of 27 that leave whole, which misses. Another 5 of its slowest cases hadn't ended. No rate was checked for a precursor of Mo, Ru or Hf, on a native oxide, or for any precursor on a layer.", "In r²SCAN+rVV10, 39 bound states moved by 0.02 eV on average (1% of the binding), and by 0.2 eV at most. The tops of 34 fastest reactions moved by 0.11 eV (11% of the barrier): four were lower by 0.1 to 0.5 eV, and three were higher, the worst by 0.8 and 1.2 eV. Once a slower reaction's top fell by 0.5 eV, which made it the fastest. Both searches share their potentials and their rules for sites, so they can miss the same path.", "Outside the rates, energies are electronic ones, extrapolated to no smearing, with no zero-point, thermal or entropy terms and no spin–orbit coupling. They hold for this slab and coverage, and the slab's size wasn't varied for this case.", "The face is one ideal slab, without steps, defects or impurities other than any that its description names, and it carries one such molecule in each cell.", "These are calculated steps on ideal slabs, and no forecast of whether or where a film grows, even where the methods agree. A rule that we built on such steps called 22 of 50 published cases of selective deposition rightly (44%), where always saying “no selectivity” gets 25."], "doubts": ["Some of these results are doubtful; see the notes after them."], "binding": {"value": {"quantity": "adsorption energy, which is negative where it binds. With its sign turned it's the barrier to desorption, if none lies in the way of adsorption", "eV": {"r²SCAN+rVV10": -1.57, "optB88-vdW": -1.36, "rev-vdW-DF2": -1.21, "RPBE": 0.8}, "agreement": "The slab's 3 methods with dispersion agree on the sign, and span 0.36 eV, or 23% of r²SCAN+rVV10's value. RPBE, without dispersion, has the opposite sign to r²SCAN+rVV10."}, "relaxed_poses_above_the_lowest_in_r²SCAN+rVV10_eV": "0.00 (it reacted), 0.07 (it reacted), 0.20 (it reacted), 0.25 (it reacted), 2.91, 2.97. These are the relaxations' own energies, before any search for a lower magnetic state.", "held_by": "no bond or hydrogen bond, going by distances", "shortest_distances_Å": {"its H to the face's Ru": 1.98}, "its_most_stretched_bond": "C–H, by 4%", "states": {"the surface alone": {"bonded_neighbours_Å": {"Ru77": "9 Ru at 2.57 to 2.70", "Ru85": "9 Ru at 2.57 to 2.70"}, "bader_charges_e": {"Ru77": -0.06, "Ru85": -0.06}, "work_function_eV": 5.14, "d_band_centres_from_the_fermi_level_eV": {"Ru77": -1.65, "Ru85": -1.65}, "dipole_e_Å": 0.04}, "the free molecule": {"bonded_neighbours_Å": {"Si101": "H102 1.49, H103 1.49, N106 1.71, N121 1.71", "H114": "C107 1.10", "H130": "C122 1.10"}, "bader_charges_e": {"Si101": 3.02, "H114": -0.03, "H130": -0.02}, "homo_lumo_gap_eV": {"r²SCAN+rVV10": 4.79}}, "the bound molecule": {"bonded_neighbours_Å": {"Ru77": "H114 1.98, 9 Ru at 2.58 to 2.73", "Ru85": "9 Ru at 2.59 to 2.72", "Si101": "H102 1.48, H103 1.48, N121 1.72, N106 1.74", "H114": "C107 1.15, Ru77 1.98", "H130": "C122 1.14"}, "bader_charges_e": {"Ru77": -0.04, "Ru85": -0.04, "Si101": 3.01, "H114": -0.08, "H130": -0.07, "sum over the atoms from the gas": 0.1}, "work_function_eV": 4.16, "dipole_e_Å": 0.89}}, "vibrations": {"method": "r²SCAN+rVV10, harmonic, with imaginary wavenumbers written as negative", "moving_atoms": "C8H22N2Si", "zero_point_energy_less_the_reactants_eV": -0.12, "wavenumbers_per_cm": [3099, 3095, 3087, 3084, 3082, 3081, 3078, 3061, 3059, 3023, 3016, 3016, 3006, 3004, 2993, 2975, 2928, 2498, 2435, 2397, 2226, 2219, 1501, 1483, 1477, 1475, 1471, 1470, 1464, 1462, 1452, 1411, 1404, 1389, 1387, 1384, 1382, 1378, 1363, 1359, 1356, 1329, 1320, 1242, 1233, 1205, 1198, 1192, 1173, 1170, 1138, 1125, 1089, 1087, 1076, 1069, 1067, 1042, 942, 936, 925, 923, 917, 891, 828, 801, 784, 772, 741, 688, 638, 628, 481, 464, 419, 389, 351, 330, 300, 287, 276, 260, 250, 235, 205, 182, 153, 134, 116, 109, 101, 93, 82, 78, 67, 55, 34, 28, 24]}, "positions_Å": "Ru77 -4.04 0.77 12.32; Ru85 0.00 3.11 12.32; Si101 -2.55 2.48 16.89; H102 -2.96 3.25 18.10; H103 -2.08 1.11 17.20; C104 -4.57 4.59 15.87; C105 -4.94 3.16 15.53; N106 -3.97 2.17 15.94; C107 -4.23 0.86 15.43; C108 -5.61 0.28 15.70; H109 -4.52 4.74 16.95; H110 -3.62 4.87 15.42; H111 -5.34 5.26 15.47; H112 -5.94 2.92 15.89; H113 -5.03 3.09 14.39; H114 -4.11 0.89 14.29; H115 -3.45 0.17 15.75; H116 -6.40 0.84 15.20; H117 -5.81 0.28 16.78; H118 -5.65 -0.75 15.33; C119 -0.63 5.69 15.57; C120 -0.90 4.73 16.71; N121 -1.21 3.37 16.26; C122 -0.24 2.72 15.42; C123 1.19 2.72 15.94; H124 -1.48 5.71 14.86; H125 0.27 5.43 15.01; H126 -0.49 6.71 15.94; H127 -0.04 4.72 17.38; H128 -1.75 5.08 17.30; H129 -0.57 1.70 15.22; H130 -0.23 3.22 14.40; H131 1.60 3.72 16.01; H132 1.22 2.25 16.93; H133 1.82 2.15 15.26"}, "reactions": [{"sort": "scission of its Si–H bond", "equation": "SiH₂(NEt₂)₂ → SiH(NEt₂)₂* + H*", "reacting_bonds": {"where_the_path's_search_began": "with only the ligand brought to a Ru atom bonded to nine Ru", "bonds_to_break": ["Si101–H102"], "pairs_that_the_search_drew_together": ["H102–Ru76"]}, "outcome": "No barrier was found along this path. DFT followed it downhill to the reacted state. It starts 0.62 eV below the reactants apart, with the gas's nearest atom 3.2 Å from one of the surface's.", "values": [{"quantity": "reaction energy with all the products on the surface, from the reactants apart", "eV": {"r²SCAN+rVV10": -4.44, "optB88-vdW": -3.69, "rev-vdW-DF2": -3.83, "RPBE": -1.45}, "agreement": "The slab's 3 methods with dispersion agree on the sign, and span 0.75 eV, or 17% of r²SCAN+rVV10's value. RPBE, without dispersion, has the same sign as r²SCAN+rVV10."}], "states": [{"state": "the path's start", "is": "no minimum, but the point from which DFT's free relaxation began, as the potential's search placed it", "energy_eV": -0.62, "lengths_Å": {"Si101–H102": 1.5, "H102–Ru76": 3.22}}, {"state": "the path's end", "is": "a minimum", "energy_eV": -4.44, "lengths_Å": {"Si101–H102": 2.96, "H102–Ru76": 1.8}, "bonded_neighbours_Å": {"Ru76": "H102 1.80, Si101 2.33, 9 Ru at 2.63 to 2.79", "Si101": "N121 1.72, N106 1.84, H103 1.79, Ru76 2.33, Ru80 2.40", "H102": "Ru76 1.80, Ru77 1.90, Ru97 1.95"}, "bader_charges_e": {"Ru76": -0.24, "Si101": 2.19, "H102": -0.26, "sum over the atoms from the gas": 0.05}, "work_function_eV": 4.07, "dipole_e_Å": 0.96, "other_bonds_since_the_reactants": "Ru76–Si101, Ru77–H102, Ru80–Si101, Ru80–H103, Ru85–N106 and Ru97–H102 formed"}], "positions_Å": {"the path's end": "Ru76 12.10 0.77 12.36; Ru77 9.40 0.78 12.31; Ru80 14.90 0.76 12.37; Ru85 13.48 3.14 12.38; Ru97 10.78 -1.59 12.31; Si101 13.43 1.10 14.24; H102 10.80 0.05 13.37; H103 15.19 0.89 14.02; C104 12.26 3.23 16.79; C105 12.31 3.43 15.29; N106 13.54 2.89 14.63; C107 14.77 3.43 15.26; C108 14.82 4.94 15.34; H109 12.44 2.19 17.06; H110 12.98 3.86 17.32; H111 11.26 3.51 17.15; H112 11.45 2.92 14.82; H113 12.21 4.49 15.03; H114 14.87 3.02 16.27; H115 15.62 3.06 14.68; H116 14.18 5.35 16.12; H117 14.46 5.42 14.40; H118 15.84 5.28 15.51; C119 10.92 -0.22 16.40; C120 12.20 -0.83 15.85; N121 13.28 0.14 15.65; C122 14.39 0.03 16.61; C123 15.28 -1.18 16.36; H124 10.55 0.57 15.74; H125 11.09 0.22 17.39; H126 10.14 -0.98 16.49; H127 12.56 -1.62 16.52; H128 11.97 -1.34 14.90; H129 14.99 0.94 16.55; H130 13.98 0.00 17.63; H131 14.71 -2.11 16.38; H132 15.76 -1.10 15.38; H133 16.07 -1.24 17.12"}}, {"sort": "scission of one of its C–H bonds", "equation": "SiH₂(NEt₂)₂ → C₈H₂₁N₂Si* + H*, by C–H scission", "reacting_bonds": {"where_the_path's_search_began": "at a C bonded to one C and three H, over one Ru atom", "bonds_to_break": ["C123–H132"], "pairs_that_the_search_drew_together": ["H132–Ru80", "C123–Ru80"]}, "outcome": "One saddle was found on the path.", "doubts": ["Some of these results are doubtful; see the notes after them."], "values": [{"quantity": "energy of the highest saddle, from the reactants apart", "eV": {"r²SCAN+rVV10": -3.67, "optB88-vdW": -2.8, "rev-vdW-DF2": -3.05, "RPBE": -0.51}, "agreement": "The slab's 3 methods with dispersion agree on the sign, and span 0.87 eV, or 24% of r²SCAN+rVV10's value. RPBE, without dispersion, has the same sign as r²SCAN+rVV10."}, {"quantity": "largest rise to a saddle on the path itself", "definition": "The energy of the saddle less that of the path's start. It isn't that of the equation as written, since other bonds have changed too (in the path's start, Ru83–Si101, Ru83–H103, Ru88–Si101 and Ru88–H102 formed, and Si101–H102 and Si101–H103 parted).", "eV": {"r²SCAN+rVV10": 0.64, "optB88-vdW": 0.74, "rev-vdW-DF2": 0.62, "RPBE": 0.76}, "agreement": "The slab's 3 methods with dispersion span 0.12 eV, or 19% of r²SCAN+rVV10's value."}, {"quantity": "reaction energy with all the products on the surface, from the reactants apart", "eV": {"r²SCAN+rVV10": -4.32, "optB88-vdW": -3.39, "rev-vdW-DF2": -3.64, "RPBE": -1.06}, "agreement": "The slab's 3 methods with dispersion agree on the sign, and span 0.93 eV, or 22% of r²SCAN+rVV10's value. RPBE, without dispersion, has the same sign as r²SCAN+rVV10."}], "states": [{"state": "the saddle", "is": "a saddle", "energy_eV": -3.67, "lengths_Å": {"C123–H132": 1.55, "H132–Ru80": 1.67, "C123–Ru80": 2.29}, "imaginary_wavenumber_per_cm": 999, "bonded_neighbours_Å": {"Ru80": "H132 1.67, C123 2.29, 9 Ru at 2.64 to 2.76", "C123": "H133 1.09, H131 1.09, C122 1.52, Ru80 2.29", "H132": "Ru80 1.67"}, "bader_charges_e": {"Ru80": 0.07, "C123": -0.17, "H132": -0.04, "sum over the atoms from the gas": 0.02}, "work_function_eV": 4.03, "dipole_e_Å": 0.99, "other_bonds_since_the_reactants": "Ru83–Si101, Ru83–H103, Ru84–N121, Ru88–Si101 and Ru88–H102 formed, and Si101–H102 and Si101–H103 parted"}, {"state": "the path's end", "is": "a minimum", "energy_eV": -4.32, "lengths_Å": {"C123–H132": 2.59, "H132–Ru80": 1.88, "C123–Ru80": 2.17}, "bonded_neighbours_Å": {"Ru80": "H132 1.88, C123 2.17, 9 Ru at 2.64 to 2.81", "C123": "H131 1.09, H133 1.10, C122 1.52, Ru80 2.17", "H132": "Ru76 1.84, Ru85 1.86, Ru80 1.88"}, "bader_charges_e": {"Ru80": 0.18, "C123": -0.18, "H132": -0.27, "sum over the atoms from the gas": -0.3}, "work_function_eV": 4.1, "dipole_e_Å": 0.93, "other_bonds_since_the_reactants": "Ru76–H132, Ru83–Si101, Ru83–H103, Ru84–N121, Ru85–H132, Ru88–Si101 and Ru88–H102 formed, and Si101–H102 and Si101–H103 parted"}], "notes_on_the_results": {"doubts": ["By the path's start, Ru83–Si101, Ru83–H103, Ru88–Si101 and Ru88–H102 formed, and Si101–H102 and Si101–H103 parted too. The energies include that.", "Another proposed path, which might be lower, came to nothing in DFT. It reacted in another way first."]}}], "other_sorts_that_were_searched": [{"sort": "scission of its Si–NEt₂ bond", "equation": "SiH₂(NEt₂)₂ → SiH₂(NEt₂)* + NEt₂*", "outcome": "The potential ranked it behind those above, so DFT didn't follow it."}], "rates": {"about": "Rates are by transition-state theory, from each named method's energies on r²SCAN+rVV10's structures, with a value for each temperature. The spread is the range of the methods' logarithms. rev-vdW-DF2 and optB88-vdW are close kin, so their agreement shows little. Gases are ideal, with their translation, rigid rotation, symmetry number and spin. Calculated vibrations are r²SCAN+rVV10's harmonic ones, of the whole molecule and of the surface's light atoms that it engages. A small imaginary one counts as real, and any under 50 cm⁻¹ is raised to that. Estimated vibrations come from a rule of ours, which turns a gas's rigid motions into soft vibrations and is fitted to calculated ones, so their prefactors are only typical ones. On 919 calculated states, most of them outside that fit, it misses the free energy's thermal part by 12% on average (about 13-fold in a rate at 280 °C), and by far more with bulky ligands, so it's shifted to match a like calculated state where there is one. Every site is taken to cover 0.2 nm², to match the calculated one, to ignore its neighbours and to trap each molecule that strikes it while it's empty. Desorption follows from that by detailed balance. “At once” marks a constant over kT/h, about 10¹³ s⁻¹, where this theory fails and no spread is given. A reaction's rate is how fast an unreacted site is converted for good, if that were its only reaction. A product can fall back until its by-product leaves, or until a further step uses it up, which is assumed to take a second. Only the time that a site spends unreacted is counted, so a rate can exceed that step's. A reaction with no barrier, whose product lies below the bound molecule, is taken straight from the gas, with no wait as that molecule, so its rate is an upper limit. An H atom that splits off an arriving molecule on a metal is assumed not to return. The rate includes the wait for a molecule, so it can't exceed the collisions, and methods that all reach that limit may still differ on the barrier. Tunnelling, other conformers and a weakly bound molecule's free gliding are left out, so the spread isn't the whole error. These are single steps on an ideal face, and not rates of growth.", "celsius": [150, 250, 350, 450], "gas_pressure_Pa": 10, "log10_collisions_with_a_site_per_second": [4.3, 4.2, 4.2, 4.2], "the_whole_molecule": {"vibrations": "calculated", "entropy_of_adsorption_J_per_mol_K_at_250_C_and_1_bar": -217, "desorption": {"log10_prefactor_per_second_at_250_C": 19.3, "arrhenius_activation_energy_eV_at_250_C": {"r²SCAN+rVV10": 1.62, "rev-vdW-DF2": 1.26, "optB88-vdW": 1.41}, "log10_rate_constant_per_second": {"r²SCAN+rVV10": [0.1, 3.8, 6.2, 8.0], "rev-vdW-DF2": [4.3, 7.2, 9.1, 10.5], "optB88-vdW": [2.6, 5.8, 8.0, 9.5], "spread": [4.2, 3.4, 2.9, 2.5]}}, "log10_share_of_sites_taken_if_it_did_not_react": {"r²SCAN+rVV10": [0.0, -0.1, -2.0, -3.8], "rev-vdW-DF2": [-0.3, -3.0, -4.9, -6.3], "optB88-vdW": [0.0, -1.6, -3.8, -5.3], "spread": [0.3, 2.9, 2.9, 2.5]}}, "reactions": [{"equation": "SiH₂(NEt₂)₂ → SiH(NEt₂)₂* + H*", "note": "No barrier was found on the path to its product, so its rate is an upper limit.", "vibrations": "calculated", "log10_chance_that_a_colliding_molecule_reacts_before_it_leaves": {"r²SCAN+rVV10": [0.0, 0.0, 0.0, 0.0], "rev-vdW-DF2": [0.0, 0.0, 0.0, 0.0], "optB88-vdW": [0.0, 0.0, 0.0, 0.0], "spread": [0.0, 0.0, 0.0, 0.0]}, "log10_rate_per_site_per_second_if_it_were_the_only_reaction": {"r²SCAN+rVV10": [4.3, 4.2, 4.2, 4.2], "rev-vdW-DF2": [4.3, 4.2, 4.2, 4.2], "optB88-vdW": [4.3, 4.2, 4.2, 4.2], "spread": [0.0, 0.0, 0.0, 0.0]}}, {"equation": "SiH₂(NEt₂)₂ → C₈H₂₁N₂Si* + H*, by C–H scission", "vibrations": "calculated and estimated", "over_its_transition_state_from_the_bound_molecule": {"log10_rate_constant_per_second": {"r²SCAN+rVV10": ["at once", "at once", "at once", "at once"], "rev-vdW-DF2": ["at once", "at once", "at once", "at once"], "optB88-vdW": ["at once", "at once", "at once", "at once"]}}, "log10_rate_per_site_per_second_if_it_were_the_only_reaction": {"r²SCAN+rVV10": [4.3, 4.2, 4.2, 4.2], "rev-vdW-DF2": [4.3, 4.2, 4.2, 4.2], "optB88-vdW": [4.3, 4.2, 4.2, 4.2], "spread": [0.0, 0.0, 0.0, 0.0]}}]}, "notes_on_the_results": {"doubts": ["One of its paths starts from a minimum at about -4.3 eV in r²SCAN+rVV10, which lies below the bound molecule but wasn't counted as whole. A molecule that settles there is held more firmly, and may face higher barriers, than is given."]}, "run_times": ["placing of the adsorbate's starts, by geometry alone: 10 s on 4 vCPUs (AMD EPYC).", "relaxations with a learned potential, and not DFT, 2 runs (133 atoms): 1 to 20 s each on one shared H100.", "anneals by molecular dynamics, and relaxations with a learned potential, and not DFT, 3 runs (133 atoms): 11 to 81 s each on one shared H100.", "search for poses with the learned potential PET-MAD-S 1.6.0 and D3 (133 atoms): 2,350 s on 16 vCPUs (AMD EPYC).", "r²SCAN+rVV10 relaxation, with the learned potential PET-MAD choosing the steps, 8 runs (100 to 133 atoms): 167 to 1,255 s each on 32 vCPUs (AMD EPYC, Intel Xeon).", "r²SCAN+rVV10 single point, with a search for lower electronic states, 8 runs (100 to 133 atoms): 914 to 2,044 s each on 32 vCPUs (AMD EPYC, Intel Xeon).", "r²SCAN+rVV10 relaxation of a molecule in the DFT code, with the learned potential PET-MAD choosing the steps (33 atoms): 42 s on 16 vCPUs (AMD EPYC).", "r²SCAN+rVV10 single point of a molecule in the DFT code, with a search for lower electronic states (33 atoms): 33 s on 16 vCPUs (AMD EPYC).", "search for the step's paths with the learned potential PET-MAD and D3(BJ), 3 runs (133 atoms): 2,214 to 3,344 s each on 16 vCPUs (AMD EPYC).", "r²SCAN+rVV10 search for saddles and their ends in the DFT code, with the learned potential PET-MAD choosing the steps, 2 runs (133 atoms): 4,684 to 4,764 s each on 32 vCPUs (AMD EPYC, Intel Xeon).", "rev-vdW-DF2 single point of a molecule in the DFT code, with a search for lower electronic states (33 atoms): 20 s on 16 vCPUs (AMD EPYC).", "optB88-vdW single point of a molecule in the DFT code, with a search for lower electronic states (33 atoms): 21 s on 16 vCPUs (AMD EPYC).", "RPBE single point of a molecule in the DFT code, with a search for lower electronic states (33 atoms): 42 s on 16 vCPUs (Intel Xeon).", "rev-vdW-DF2 single point, with a search for lower electronic states, 3 runs (100 to 133 atoms): 439 to 1,485 s each on 32 vCPUs (AMD EPYC, Intel Xeon).", "optB88-vdW single point, with a search for lower electronic states, 3 runs (100 to 133 atoms): 822 to 931 s each on 32 vCPUs (Intel Xeon).", "RPBE single point, with a search for lower electronic states, 3 runs (100 to 133 atoms): 360 to 2,114 s each on 32 vCPUs (AMD EPYC, Intel Xeon).", "rev-vdW-DF2 single points on 3 structures in the DFT code, with a search for lower electronic states (133 atoms): 4,583 s on 32 vCPUs (Intel Xeon).", "optB88-vdW single points on 3 structures in the DFT code, with a search for lower electronic states (133 atoms): 2,423 s on 32 vCPUs (Intel Xeon).", "RPBE single points on 3 structures in the DFT code, with a search for lower electronic states (133 atoms): 2,822 s on 32 vCPUs (Intel Xeon).", "r²SCAN+rVV10 force constants by finite differences in the DFT code, 6 runs (133 atoms): 3,203 to 14,267 s each on 32 vCPUs (AMD EPYC, Intel Xeon).", "r²SCAN+rVV10 force constants by finite differences in the DFT code (33 atoms): 2,786 s on 16 vCPUs (Intel Xeon)."]}